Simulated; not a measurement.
{"formula": "Sc2HfAs3", "space_group": "I4/mmm", "property": "electric field gradients and quadrupole couplings", "method": {"name": "r²SCAN", "program": "dft", "known_error": "In our tests on 74 crystals, 83 quadrupole couplings of various elements lay typically 10% from the measured ones, and within 25% four times in five, though small ones can be far off."}, "notes": ["The gradients are for atoms at rest. Vzz is the tensor's principal value of largest size. A coupling is the size of eQVzz/h, for the isotope's tabulated quadrupole moment Q (Stone, IAEA, INDC(NDS)-0833, 2021). A site's number counts its element's sites in the structure's order.", "Spin–orbit coupling is left out, which can move the gradients at and beside Hf. In our tests it moved some heavy elements' by next to nothing, and Bi's in Bi₂Se₃ by over half."], "caution": "Some of these results are doubtful; see the notes after them.", "structure": {"cell": {"a": 3.848, "c": 16.307}, "sites": [["Sc", "4e", 0, 0, 0.3321], ["Hf", "2a", 0, 0, 0], ["As", "2b", 0, 0, 0.5], ["As", "4e", 0, 0, 0.1654]], "relaxed_in": "r²SCAN", "starting_structure": "a calculated one from the Alexandria database"}, "values": {"sites": {"Sc": {"Vzz_1e21_V_per_m2": 0.48, "asymmetry": 0.0, "isotope": "45Sc", "quadrupole_coupling_size_MHz": 2.55, "highest_NQR_line_MHz": 0.546}, "Hf": {"Vzz_1e21_V_per_m2": -7.67, "asymmetry": 0.0, "isotope": "177Hf", "quadrupole_coupling_size_MHz": 625, "highest_NQR_line_MHz": 134}, "As1": {"Vzz_1e21_V_per_m2": -0.81, "asymmetry": 0.0, "Vzz_axis": "along c (towards a neighbouring Sc)", "isotope": "75As", "quadrupole_coupling_size_MHz": 6.12, "highest_NQR_line_MHz": 3.06}, "As2": {"Vzz_1e21_V_per_m2": -0.05, "asymmetry": 0.0, "Vzz_axis": "along c (along its bonds to Hf and Sc)", "isotope": "75As", "quadrupole_coupling_size_MHz": 0.35, "highest_NQR_line_MHz": 0.175}}}, "ground_state": {"method": "r²SCAN", "program": "dft", "energy_above_hull_meV_per_atom": 9, "magnetic_order": "none"}, "notes_on_the_results": {"notes": ["At As2, a coarser mesh of k-points changes the gradient by 63%.", "By Löwdin's projections, As1's p orbital along the axis of Vzz holds 1.35 electrons, and the two across it 1.32 each on average; As2's p orbital along the axis of Vzz holds 1.37 electrons, and the two across it 1.37 each on average. These counts move charge from anions to cations, so they compare only between sites with like neighbours, and to about 0.03 electron. In our tests an imbalance of under 0.2 electron followed the gradient poorly.", "At Sc and Hf, a coarser mesh of k-points may change the gradient by up to a quarter, or by 0.04 × 10²¹ V/m² where it is small."]}, "run_times": {"this_property": ["r²SCAN single point with electric field gradients (6 atoms, 3,087 k-points): 9 s on 16 vCPUs (AMD EPYC).", "r²SCAN single point with electric field gradients (6 atoms, 1,600 k-points): 27 s on 4 vCPUs (AMD EPYC).", "r²SCAN single point (6 atoms, 800 k-points): 21 s on 4 vCPUs (AMD EPYC).", "Together these used 5.6 vCPU-minutes."]}}